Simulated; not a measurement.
{"material": "Cu₂As on GaN(0001)", "family": "contacts to nitride semiconductors", "design": {"semiconductor": "GaN", "face": "(0001)", "contact": "Cu2As"}, "name": "Cu₂As on GaN(0001)", "semiconductor": "GaN", "semiconductor_face": "(0001)", "contact": "Cu2As", "contact_structure": "relaxed from COD 1527863", "contact_space_group": "P4/nmm", "spin": "none, so any magnetic order is left out", "terminating_element": null, "segregated_element": null, "method": "Periodic cells of alternating semiconductor and contact, each with two interfaces and its own orientation of the contact, which takes the strain. The learned potential PET-MAD chose each cell's endings and arrangement. Our DFT code then relaxed all but the semiconductor's middle in r²SCAN (PAW, 480 eV). A barrier joins r²SCAN's Fermi level to the bulk's HSE06 band edges through the electrostatic potential in that middle, with spin–orbit coupling in the valence edge. It is the named face's, and the interface energy is the mean of that face's and the opposite one's. The interface energy is against the bulk semiconductor and the strained contact, whose strain energy is the learned potential's, at the chemical potentials given, which are in the middle of any range that is left free, and against the pure element for any added atoms. That with no reservoir has each cell at the potentials that favour it least, of those that the two crystals allow. A relaxation has settled once its forces are under 0.12 eV/Å and the next step promises under 0.03 eV, or once they are under 0.35 eV/Å and two steps have gained under 0.03 eV.", "check_against_measurements": {"summary": "This method failed its comparison with measurements on such contacts. Against published electron barriers of 13 contacts on GaN and AlN, it was 1.16 eV off (root mean square), though studies of n-type and p-type layers differ by more than that among themselves. Within one study, the difference between two contacts was 1.00 eV off, which is worse than the 0.42 eV of predicting none. AlGaN₂, BN, most compounds and interface energies are unchecked. That comparison came before the search was made to favour stoichiometric faces, and a rerun of most of its cases was still worse than predicting none. The calculated gaps of GaN and AlN are 3.15 and 5.61 eV, against a measured 3.43 (Liu et al., MRS Proceedings) and 6.02 (Physical Review B 82, 075208, 2010). So these values are this method's, and aren't known to be a real contact's.", "properties": {}}, "notes": ["with one cell, the barrier is that of the arrangement found, and another search could give a different one", "on this polar face the barrier is rough, as the potential's slope in the semiconductor's middle is followed in a straight line to the face", "arsenic's chemical potential is against its layers as r²SCAN relaxed them, which lie much further apart than in grey arsenic", "every interface is clean and at 0 K; the search lets the outer 3 to 4 Å of each crystal mix, which for a reactive metal can take up most or all of the contact, as that may be only 11 Å thick", "the search is short and can miss the lowest arrangement, and the barriers have no image lowering or band bending", "the k-mesh is shifted to leave out the zone's centre, so states at a band's very edge aren't sampled; a negative barrier means that the Fermi level lies in the band, and its size is rough", "VASP supplied the band edges' small steps from the k-mesh to the true extrema, and the spin–orbit shift", "in choosing the cells, any more or less N than a stoichiometric face has was priced at whichever end of the semiconductor's range of chemical potentials favours it least", "the search could add or remove outer atoms, so the element that meets the contact needn't be the one that usually ends this face"], "electron_barrier_eV": 0.82, "hole_barrier_eV": 2.33, "hse06_band_gap_eV": 3.15, "interface_energy_J_per_m2": 1.23, "interface_energy_with_no_reservoir_J_per_m2": 1.23, "values_are": "means over the cells", "cells_without_a_result": 0, "barrier_standard_error_eV": 0.27, "barrier_standard_error_is": "from the 0.27 eV by which such a contact's cells usually scatter", "chemical_potentials_against_the_elements_eV": {"Ga": -0.65, "N": -0.65, "Cu": 0.01, "As": 0.01}, "cells": [{"contact_face": "(001)", "contact_strains_percent": [3.3, -0.6], "area_angstrom2": 44.0, "formula": "As15Cu32Ga45N45", "electron_barrier_eV": 0.82, "hole_barrier_eV": 2.33, "interface_energy_J_per_m2": 1.23, "rough_electron_barrier_at_the_opposite_face_eV": 2.18, "k_mesh": [6, 4, 1], "largest_force_eV_per_angstrom": 0.078, "relaxation_settled": true, "thickest_mixed_layer_angstrom": 0.0, "contact_atoms": 47, "contact_atoms_over_3.6_angstrom_from_the_semiconductors": 36, "structure_from_the_learned_potential": {"lattice_angstrom": [[0.0, 5.523, 0.0], [-7.971, -2.761, 0.0], [3.505, 0.369, 38.805]], "species": ["Cu", "Cu", "Cu", "As", "As", "As", "Cu", "Cu", "Cu", "Cu", "Cu", "Cu", "N", "N", "N", "N", "N", "Ga", "Ga", "Ga", "Ga", "Ga", "N", "N", "N", "N", "N", "Ga", "Ga", "Ga", "Ga", "Ga", "N", "N", "N", "N", "N", "Ga", "Ga", "Ga", "Ga", "Ga", "N", "N", "N", "N", "N", "Ga", "Ga", "Ga", "Ga", "Ga", "N", "N", "N", "N", "N", "Ga", "Ga", "Ga", "Ga", "Ga", "N", "N", "N", "N", "N", "Ga", "Ga", "Ga", "Ga", "Ga", "N", "N", "N", "N", "N", "Ga", "Ga", "Ga", "Ga", "Ga", "N", "N", "N", "N", "N", "Ga", "Ga", "Ga", "Ga", "Ga", "N", "N", "N", "N", "N", "Ga", "Ga", "Ga", "Ga", "Ga", "As", "As", "Cu", "Cu", "As", "Cu", "Cu", "Cu", "Cu", "Cu", "Cu", "As", "As", "As", "Cu", "Cu", "Cu", "Cu", "Cu", "Cu", "As", "As", "As", "Cu", "Cu", "Cu", "Cu", "Cu", "Cu", "As", "As", "As", "Cu", "Cu", "Cu"], "cartesian_positions_angstrom": [[-3.021, 1.589, -14.277], [-0.376, 4.078, -14.269], [-5.66, -1.358, -14.256], [-0.318, 1.517, -14.127], [-3.033, 4.118, -14.114], [-5.672, 1.446, -14.102], [-1.716, 0.1, -12.641], [-7.186, 2.747, -12.571], [-4.189, 0.134, -12.57], [-1.668, 2.81, -12.541], [-6.806, -0.0, -12.541], [-4.46, 2.836, -12.53], [-3.186, 0.016, -10.766], [-7.959, 2.757, -10.72], [-1.59, 2.746, -10.625], [-6.383, -0.011, -10.644], [-4.769, 2.755, -10.627], [-1.589, 4.59, -10.084], [-0.0, 1.819, -10.047], [-3.18, 1.826, -10.047], [-4.779, -0.93, -10.059], [-6.366, 1.826, -10.049], [-1.594, 4.612, -8.11], [0.003, 1.835, -8.08], [-3.185, 1.834, -8.081], [-4.773, -0.914, -8.092], [-6.378, 1.843, -8.084], [-1.592, 2.766, -7.476], [-6.374, -0.0, -7.468], [-4.779, 2.763, -7.47], [-0.001, -0.001, -7.464], [-3.183, 0.001, -7.46], [-6.374, -0.0, -5.505], [-3.184, -0.001, -5.502], [-4.782, 2.763, -5.506], [-0.001, -0.001, -5.503], [-1.592, 2.763, -5.51], [0.001, 1.842, -4.877], [-4.78, -0.92, -4.875], [-6.375, 1.841, -4.876], [-1.592, 4.601, -4.873], [-3.186, 1.843, -4.877], [0.0, 1.841, -2.917], [-4.783, -0.92, -2.917], [-6.377, 1.841, -2.917], [-1.594, 4.602, -2.917], [-3.188, 1.841, -2.917], [-6.377, 0.0, -2.277], [-3.188, 0.0, -2.277], [-4.783, 2.761, -2.277], [0.0, 0.0, -2.277], [-1.594, 2.761, -2.277], [-6.377, 0.0, -0.32], [-3.188, 0.0, -0.32], [-4.783, 2.761, -0.32], [0.0, 0.0, -0.32], [-1.594, 2.761, -0.32], [0.0, 1.841, 0.32], [-4.783, -0.92, 0.32], [-6.377, 1.841, 0.32], [-1.594, 4.602, 0.32], [-3.188, 1.841, 0.32], [0.0, 1.841, 2.277], [-4.783, -0.92, 2.277], [-6.377, 1.841, 2.277], [-1.594, 4.602, 2.277], [-3.188, 1.841, 2.277], [-6.377, 0.0, 2.917], [-3.188, 0.0, 2.917], [-4.783, 2.761, 2.917], [0.0, 0.0, 2.917], [-1.594, 2.761, 2.917], [-6.373, -0.0, 4.88], [-3.195, 0.0, 4.88], [-4.784, 2.76, 4.88], [0.002, -0.002, 4.877], [-1.599, 2.759, 4.877], [0.001, 1.843, 5.491], [-4.783, -0.926, 5.51], [-6.375, 1.84, 5.506], [-1.597, 4.604, 5.491], [-3.192, 1.84, 5.506], [-1.601, 4.608, 7.45], [-7.969, -0.914, 7.451], [-3.195, 1.84, 7.478], [-6.376, 1.84, 7.479], [-4.785, -0.936, 7.486], [-1.59, 2.77, 8.06], [-0.01, 0.009, 8.061], [-3.191, -0.004, 8.084], [-6.38, -0.004, 8.085], [-4.785, 2.749, 8.117], [-1.582, 2.776, 10.014], [-0.022, 0.015, 10.014], [-3.202, -0.007, 10.059], [-6.374, -0.007, 10.059], [-4.787, 2.725, 10.145], [-1.594, 4.602, 10.696], [-0.01, 1.84, 10.696], [-3.138, 1.831, 10.687], [-6.436, 1.831, 10.687], [-4.787, -0.926, 10.712], [-2.11, 1.611, 13.043], [-7.451, 1.615, 13.046], [-7.588, -1.019, 13.123], [-1.977, 4.505, 13.125], [-4.78, -1.035, 13.185], [-3.438, 3.027, 14.64], [-6.132, 3.028, 14.64], [-6.105, 0.335, 14.724], [-3.463, 0.339, 14.727], [-0.823, 3.061, 14.922], [-0.78, 0.303, 14.93], [-2.191, 4.444, 16.394], [-7.379, -1.078, 16.392], [-4.789, 1.732, 16.306], [-7.327, 1.676, 16.529], [-4.787, -1.158, 16.439], [-2.254, 1.693, 16.536], [-2.05, 4.525, 18.805], [-7.437, -0.961, 18.804], [-4.725, 1.712, 18.733], [-7.423, 1.721, 18.913], [-4.747, -1.008, 18.864], [-2.071, 1.732, 18.918], [-0.766, 3.125, 20.586], [-6.071, 3.115, 20.46], [-3.438, 0.354, 20.53], [-0.758, 0.356, 20.55], [-6.068, 0.358, 20.535], [-3.417, 3.116, 20.492], [-2.109, 4.504, 22.145], [-7.382, -1.044, 22.141], [-4.743, 1.759, 22.132], [-7.348, 1.781, 22.299], [-4.743, -1.113, 22.277], [-2.089, 1.706, 22.306]]}, "structure_relaxed_in_r2scan": {"lattice_angstrom": [[0.0, 5.523, 0.0], [-7.971, -2.761, 0.0], [3.624, 0.304, 38.852]], "species": ["Cu", "Cu", "Cu", "As", "As", "As", "Cu", "Cu", "Cu", "Cu", "Cu", "Cu", "N", "N", "N", "N", "N", "Ga", "Ga", "Ga", "Ga", "Ga", "N", "N", "N", "N", "N", "Ga", "Ga", "Ga", "Ga", "Ga", "N", "N", "N", "N", "N", "Ga", "Ga", "Ga", "Ga", "Ga", "N", "N", "N", "N", "N", "Ga", "Ga", "Ga", "Ga", "Ga", "N", "N", "N", "N", "N", "Ga", "Ga", "Ga", "Ga", "Ga", "N", "N", "N", "N", "N", "Ga", "Ga", "Ga", "Ga", "Ga", "N", "N", "N", "N", "N", "Ga", "Ga", "Ga", "Ga", "Ga", "N", "N", "N", "N", "N", "Ga", "Ga", "Ga", "Ga", "Ga", "N", "N", "N", "N", "N", "Ga", "Ga", "Ga", "Ga", "Ga", "As", "As", "Cu", "Cu", "As", "Cu", "Cu", "Cu", "Cu", "Cu", "Cu", "As", "As", "As", "Cu", "Cu", "Cu", "Cu", "Cu", "Cu", "As", "As", "As", "Cu", "Cu", "Cu", "Cu", "Cu", "Cu", "As", "As", "As", "Cu", "Cu", "Cu"], "cartesian_positions_angstrom": [[-3.027, 1.533, -14.262], [-0.388, 4.113, -14.253], [-5.676, -1.377, -14.24], [-0.361, 1.512, -14.128], [-3.028, 4.096, -14.107], [-5.688, 1.464, -14.121], [-1.75, 0.111, -12.531], [-7.176, 2.775, -12.555], [-4.245, 0.108, -12.554], [-1.668, 2.812, -12.53], [-6.865, 0.024, -12.548], [-4.442, 2.822, -12.53], [-3.162, 0.022, -10.786], [-7.959, 2.76, -10.722], [-1.581, 2.745, -10.62], [-6.367, -0.008, -10.664], [-4.763, 2.753, -10.63], [-1.578, 4.581, -10.068], [0.013, 1.822, -10.048], [-3.173, 1.829, -10.046], [-4.768, -0.933, -10.071], [-6.361, 1.824, -10.055], [-1.589, 4.608, -8.104], [0.012, 1.834, -8.081], [-3.18, 1.832, -8.08], [-4.765, -0.914, -8.101], [-6.373, 1.841, -8.087], [-1.585, 2.76, -7.472], [-6.366, -0.001, -7.469], [-4.774, 2.762, -7.473], [0.006, -0.003, -7.461], [-3.179, -0.001, -7.457], [-6.37, -0.002, -5.505], [-3.183, -0.002, -5.498], [-4.779, 2.762, -5.506], [0.003, -0.002, -5.5], [-1.589, 2.763, -5.506], [0.004, 1.841, -4.879], [-4.779, -0.922, -4.876], [-6.372, 1.84, -4.879], [-1.59, 4.6, -4.874], [-3.184, 1.842, -4.879], [0.0, 1.841, -2.917], [-4.783, -0.92, -2.917], [-6.377, 1.841, -2.917], [-1.594, 4.602, -2.917], [-3.188, 1.841, -2.917], [-6.377, 0.0, -2.277], [-3.188, 0.0, -2.277], [-4.783, 2.761, -2.277], [0.0, 0.0, -2.277], [-1.594, 2.761, -2.277], [-6.377, 0.0, -0.32], [-3.188, 0.0, -0.32], [-4.783, 2.761, -0.32], [0.0, 0.0, -0.32], [-1.594, 2.761, -0.32], [0.0, 1.841, 0.32], [-4.783, -0.92, 0.32], [-6.377, 1.841, 0.32], [-1.594, 4.602, 0.32], [-3.188, 1.841, 0.32], [0.0, 1.841, 2.277], [-4.783, -0.92, 2.277], [-6.377, 1.841, 2.277], [-1.594, 4.602, 2.277], [-3.188, 1.841, 2.277], [-6.377, 0.0, 2.917], [-3.188, 0.0, 2.917], [-4.783, 2.761, 2.917], [0.0, 0.0, 2.917], [-1.594, 2.761, 2.917], [-6.371, -0.0, 4.876], [-3.195, -0.0, 4.876], [-4.783, 2.759, 4.875], [0.004, -0.004, 4.873], [-1.598, 2.758, 4.873], [0.002, 1.842, 5.49], [-4.783, -0.929, 5.512], [-6.373, 1.839, 5.508], [-1.598, 4.603, 5.491], [-3.193, 1.839, 5.509], [-1.6, 4.606, 7.438], [-7.967, -0.916, 7.438], [-3.194, 1.838, 7.471], [-6.372, 1.838, 7.47], [-4.782, -0.941, 7.477], [-1.585, 2.768, 8.066], [-0.009, 0.007, 8.065], [-3.189, -0.009, 8.092], [-6.377, -0.009, 8.09], [-4.783, 2.745, 8.131], [-1.572, 2.777, 10.004], [-0.021, 0.016, 10.003], [-3.194, -0.012, 10.05], [-6.37, -0.013, 10.046], [-4.782, 2.722, 10.144], [-1.585, 4.598, 10.714], [-0.007, 1.837, 10.715], [-3.124, 1.826, 10.688], [-6.44, 1.824, 10.686], [-4.782, -0.922, 10.722], [-2.09, 1.599, 13.026], [-7.463, 1.607, 13.023], [-7.611, -0.994, 13.151], [-1.944, 4.523, 13.152], [-4.782, -1.032, 13.178], [-3.428, 3.016, 14.608], [-6.132, 3.024, 14.628], [-6.105, 0.352, 14.698], [-3.445, 0.336, 14.719], [-0.816, 3.079, 14.97], [-0.77, 0.326, 14.97], [-2.194, 4.451, 16.387], [-7.351, -1.056, 16.384], [-4.78, 1.728, 16.289], [-7.291, 1.681, 16.549], [-4.773, -1.153, 16.439], [-2.273, 1.714, 16.553], [-2.074, 4.548, 18.822], [-7.438, -0.992, 18.822], [-4.744, 1.723, 18.739], [-7.423, 1.73, 18.933], [-4.754, -1.024, 18.888], [-2.083, 1.72, 18.932], [-0.77, 3.117, 20.584], [-6.074, 3.107, 20.515], [-3.44, 0.356, 20.562], [-0.764, 0.357, 20.567], [-6.068, 0.354, 20.549], [-3.42, 3.117, 20.508], [-2.103, 4.491, 22.196], [-7.396, -1.037, 22.192], [-4.752, 1.748, 22.188], [-7.39, 1.733, 22.328], [-4.757, -1.088, 22.307], [-2.116, 1.733, 22.32]]}}], "run_times": ["structure search with the learned potential PET-MAD (137 atoms): 1,376 s on 16 vCPUs (AMD EPYC).", "r²SCAN relaxation in our DFT code (137 atoms): 430 s on 16 vCPUs (Intel Xeon).", "r²SCAN single point in our DFT code (137 atoms): 1,820 s on 16 vCPUs (Intel Xeon)."]}